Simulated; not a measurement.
{"formula": "K2ZrI6", "space_group": "R-3", "property": "refractive index and optical absorption", "method": {"name": "r²SCAN+rVV10 by independent particles, moved to HSE06's gap, without excitons, local fields, phonons or spin–orbit coupling", "program": "dft", "known_error": "In our tests on 54 crystals with direct gaps over 1.2 eV, it missed the refractive index measured below the gap by 3% on average, while Abbe numbers were about a quarter too high, and absorption near the edge was often only half the measured."}, "notes": ["If p, d or f levels of I form a band edge, spin–orbit coupling mixes them, which can brighten a weak or forbidden transition, though not one that parity forbids.", "The onsets share the error of HSE06's gap. In our tests on 150 semiconductors to which it gave 1 to 4 eV, HSE06 missed the measured gap by 0.3 eV on average, and was up to about 1 eV too narrow in ionic ones.", "The remaining notes are on the crystal's structure and ground state.", "The gap of a halide in r²SCAN+rVV10 is typically 25 to 35% too narrow, by our tests.", "With spin–orbit coupling a gap in r²SCAN+rVV10 is usually too narrow, so it needn't be nearer the real one than the gap without."], "caution": "Some of these results are doubtful; see the notes after them.", "structure": {"cell": {"a": 8.135, "c": 19.337}, "sites": [["K", "6c", 0, 0, 0.2691], ["Zr", "3a", 0, 0, 0], ["I", "18f", 0.0892, 0.3231, 0.0849]], "relaxed_in": "r²SCAN+rVV10", "starting_structure": "a calculated one, made by putting other elements into a structure from the Materials Project or the Crystallography Open Database and relaxing it with the learned potential PET-OMat"}, "values": {"refractive_index_at_long_wavelengths": 2.13, "electronic_permittivity": 4.54, "refractive_index_at_589_nm": 2.34, "refractive_index_at_589_nm_by_polarisation": {"across c": 2.31, "along c": 2.38}, "birefringence_at_long_wavelengths": 0.023, "birefringence_at_589_nm": 0.065, "abbe_number": null, "onset_of_direct_absorption_at_1_per_μm_eV": 2.76, "onset_above_band_gap_eV": 0.07, "onset_of_direct_absorption_at_10_per_μm_eV": 2.9, "direct_absorption_at_589_nm_per_μm": 0, "efficiency_of_an_ideal_solar_cell_0.5_μm_thick_by_direct_absorption_percent": 7.6}, "ground_state": {"method": "r²SCAN+rVV10", "program": "dft", "energy_above_hull_meV_per_atom": 19, "magnetic_order": "none"}, "notes_on_the_results": {"notes": ["Every transition is moved up by 0.58 eV, which makes the least direct gap 2.73 eV, as in HSE06. The band gap in HSE06 is 2.69 eV, and without phonons nothing is absorbed between the two.", "The transition across r²SCAN+rVV10's least direct gap, at Γ, is weak: its Kane energy 2|p|²/m is 0.95 eV, as a mean over polarisations (0.57 across c and 1.7 along c). That is summed over the 3 transitions within about 0.03 eV of the lowest. The first transition at that point whose mean Kane energy is 1 eV or more lies 0.26 eV higher.", "The polarisations' onsets lie close together: their spread, from where one reaches 1 per μm to where all do, is 0.05 eV.", "Up to 10 eV, the mean ε₂, smoothed by 0.1 eV, has peaks of 5.7 at 3.2 eV, 4.9 at 5.2 eV and 5.8 at 8.3 eV.", "The mean index rises by 0.2715 from 656 to 486 nm, for an Abbe number of 4.9, which doesn't count, since the crystal absorbs at or near those wavelengths.", "Sunlight (AM1.5G) offers 4.1 mA/cm² above the band gap of 2.69 eV, of which a film 500 nm thick on a mirror, with no reflection at its front, absorbs 3.5. With only the radiative loss of a perfect absorber with that gap, a film's efficiency would be 7.6%.", "Spin–orbit coupling, which is left out, narrows the least direct gap by 0.32 eV, and may move the onsets by as much. A solar cell's efficiency could be far from this one.", "The remaining notes are on the crystal's structure and ground state.", "The crystal's relaxation moved far from the starting structure.", "The crystal's strongest bonds, judged by their lengths, formed layers before its relaxation, and now form a three-dimensional network.", "The crystal lies 19 meV per atom above another structure of this formula, one from Alexandria in space group P2_1/c."]}, "run_times": {"this_property": ["HSE06 single point with band energies (9 atoms, 3×3×3 k-mesh, bands at 4 k-points): 24 s on 16 vCPUs (AMD EPYC).", "r²SCAN+rVV10 single point with independent-particle optics (9 atoms, 4×4×4 k-mesh, 133 bands, k·p interpolation between the k-points): 51 s on 4 vCPUs (AMD EPYC).", "r²SCAN+rVV10 single point with independent-particle optics (9 atoms, 4×4×4 k-mesh, 1 k-point for the optics, 26 empty bands): 58 s on 4 vCPUs (Intel Xeon).", "Together these used 14 vCPU-minutes."]}}